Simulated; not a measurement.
{"formula": "Ca2FePdO6", "space_group": "P2_1/c", "property": "magnetic ground state among collinear orders", "method": {"name": "r²SCAN+U (U = 2.5 eV on Fe)", "program": "dft", "known_error": "On oxides and halides with a U in our tests, it told rightly whether a magnet has a net moment or is an antiferromagnet in 158 of 184, missed measured ordered moments by 0.3 μB on average, and gave an order to 10 of 11 that really have none. Its competing phases and elements may have used one too. Put on one zero, their energies agreed within 0.13 meV per atom in nine of ten, but about one magnetic run in fifty ended in another state."}, "notes": ["The moments are spins alone, and a site's is that within a sphere whose radius is about 0.4 of its atom's shortest bond.", "A label such as O2 counts that element's sites, in the structure's order."], "caution": "Some of these results are doubtful; see the notes after them.", "structure": {"cell": {"a": 5.371, "b": 5.525, "c": 9.199, "beta": 125.04}, "sites": [["Ca", "4e", 0.2646, 0.0575, 0.7508], ["Fe", "2a", 0, 0, 0], ["Pd", "2d", 0.5, 0, 0.5], ["O", "4e", 0.1532, 0.0265, 0.2451], ["O", "4e", 0.2443, 0.7057, 0.0467], ["O", "4e", 0.343, 0.1997, 0.0448]], "relaxed_in": "r²SCAN+U (U = 2.5 eV on Fe)", "starting_structure": "a calculated one from the Alexandria database"}, "values": {"magnetic_order": "antiferromagnetic", "kind_of_order_is_decided_in_this_method": true, "net_moment_μB_per_formula_unit": 0.0, "site_moments_μB": {"Fe": [3.57, -3.57], "O2": [0.04, -0.04]}, "list_of_orders": [{"order": "the ground state's order (spins opposed in all of the Fe–Fe pairs at 5.37 Å, none at 5.40 Å and none at 5.51 Å)", "energy_meV_per_magnetic_atom": -43}, {"order": "spins opposed in 1/3 of the Fe–Fe pairs at 5.37 Å, half at 5.40 Å and all at 5.51 Å", "energy_meV_per_magnetic_atom": -42}, {"order": "spins opposed in 1/3 of the Fe–Fe pairs at 5.37 Å, all at 5.40 Å and none at 5.51 Å", "energy_meV_per_magnetic_atom": -39}, {"order": "spins opposed in 2/3 of the Fe–Fe pairs at 5.37 Å, all at 5.40 Å and none at 5.51 Å", "energy_meV_per_magnetic_atom": -24}, {"order": "parallel spins", "energy_meV_per_magnetic_atom": 0}]}, "ground_state": {"method": "r²SCAN+U", "program": "dft", "energy_above_hull_meV_per_atom": 42}, "notes_on_the_results": {"notes": ["By their coarse meshes of k-points, the list's energies can be several meV off.", "Spins are opposed in all of the Fe–Fe pairs at 5.37 Å and in none at 5.41 Å. The spins form alternating (1 0 −2) layers, 4.3 Å apart.", "This is the lowest state found from 12 collinear starts. The list's distances and energies, per Fe, are from rougher runs with fewer k-points, on the structure relaxed from parallel spins. With the two compared states relaxed and with the full k-points, this state lies 47 meV per Fe below parallel spins. The list leaves out further states, from −22 up.", "The electrons with a U may settle in several states, and this is the lowest that a search found in this cell.", "The crystal comes out as a metal with its U, which suits insulators: a U favours moments, and an order of charges or orbitals that would open a gap can be missed."]}}